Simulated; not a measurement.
{"formula": "Y2GeBr2", "space_group": "P-3m1", "property": "electric field gradients and quadrupole couplings", "method": {"name": "r²SCAN+rVV10", "program": "dft", "known_error": "In our tests on 74 crystals, 83 quadrupole couplings of various elements lay typically 10% from the measured ones, and within 25% four times in five, though small ones can be far off."}, "notes": ["The gradients are for atoms at rest. Vzz is the tensor's principal value of largest size. A coupling is the size of eQVzz/h, for the isotope's tabulated quadrupole moment Q (Stone, IAEA, INDC(NDS)-0833, 2021)."], "caution": "The crystal's structure or ground state is in some doubt; see the notes after the results.", "structure": {"cell": {"a": 4.119, "c": 9.796}, "sites": [["Y", "2d", "1/3", "2/3", 0.1621], ["Ge", "1a", 0, 0, 0], ["Br", "2d", "1/3", "2/3", 0.6594]], "relaxed_in": "r²SCAN+rVV10", "starting_structure": "a calculated one from the Alexandria database"}, "values": {"sites": {"Y": {"Vzz_1e21_V_per_m2": 1.15, "asymmetry": 0.0}, "Ge": {"Vzz_1e21_V_per_m2": -0.26, "asymmetry": 0.0, "isotope": "73Ge", "quadrupole_coupling_size_MHz": 1.21, "highest_NQR_line_MHz": 0.201}, "Br": {"Vzz_1e21_V_per_m2": -2.2, "asymmetry": 0.0, "Vzz_axis": "along c", "isotope": "79Br", "quadrupole_coupling_size_MHz": 16.4, "highest_NQR_line_MHz": 8.22}}}, "ground_state": {"method": "r²SCAN+rVV10", "program": "dft", "energy_above_hull_meV_per_atom": 0, "magnetic_order": "none"}, "notes_on_the_results": {"notes": ["By Löwdin's projections, Br's p orbital along the axis of Vzz holds 1.81 electrons, and the two across it 1.79 each on average. These counts move charge from anions to cations, so they compare only between sites with like neighbours, and to about 0.03 electron. In our tests an imbalance of under 0.2 electron followed the gradient poorly.", "The remaining notes are on the crystal's structure and ground state.", "In r²SCAN+rVV10, a gap as narrow as this crystal's is often half the real one, or less."]}, "run_times": {"this_property": ["r²SCAN+rVV10 single point with electric field gradients (5 atoms, 243 k-points): 6 s on 4 vCPUs (Intel Xeon).", "r²SCAN+rVV10 single point (5 atoms, 243 k-points): 18 s on 4 vCPUs (Intel Xeon).", "Together these used 96 vCPU-seconds."]}}